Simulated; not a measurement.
{"formula": "NaSn(HPO4)F", "space_group": "Pnma", "property": "effective masses", "method": {"name": "r²SCAN+rVV10 without spin–orbit coupling or phonons, as the bare bands' conductivity masses, averaged over each edge's carriers at 300 K", "program": "The DFT code and BoltzTraP2 26.3.1", "known_error": "In our tests against HSE06 with spin–orbit coupling, r²SCAN's mean masses were 8% off for the electrons of 12 semiconductors and 13% off for the holes of nine, which were mostly too light."}, "notes": ["The layers lie in the ab plane.", "A carrier's mass is the harmonic mean over directions.", "The distance to the next band is the least at one k-point, among the states within 0.1 eV of the edge.", "Spin–orbit coupling on its heavy atoms can change the masses markedly.", "Coordinates of k are in the reciprocal axes of the conventional cell.", "The remaining notes are on the crystal's structure and ground state.", "The gap in r²SCAN+rVV10 is typically 20 to 30% too narrow, by our tests."], "structure": {"cell": {"a": 4.74, "b": 5.187, "c": 18.553}, "sites": [["Na", "4c", 0.2252, 0.25, 0.008], ["Sn", "4c", 0.286, 0.25, 0.6411], ["H", "4c", 0.1822, 0.25, 0.2557], ["P", "4c", 0.263, 0.25, 0.3714], ["O", "4c", 0.3493, 0.25, 0.2872], ["O", "4c", 0.4461, 0.25, 0.1232], ["O", "8d", 0.0997, 0.5091, 0.9039], ["F", "4c", 0.1645, 0.25, 0.5358]], "relaxed_in": "r²SCAN+rVV10", "starting_structure": "a measured one from the Crystallography Open Database"}, "values": {"electron_mass_mₑ": 1.1, "electron_masses_by_direction_mₑ": {"along b": 0.73, "along a": 0.92, "along c": 4.2}, "electron_mass_within_layers_mₑ": 0.81, "electron_density_of_states_mass_mₑ": 1.7, "effective_density_of_conduction_states_at_300_K_per_cm3": 5.7e+19, "conduction_bottom_at": "near k = (0.48, 0, 0)", "distance_to_the_next_conduction_band_eV": 0.0, "hole_mass_mₑ": 1.2, "hole_masses_by_direction_mₑ": {"along b": 0.54, "along a": 1.6, "along c": 50}, "hole_mass_within_layers_mₑ": 0.8, "hole_density_of_states_mass_mₑ": 2.5, "effective_density_of_valence_states_at_300_K_per_cm3": 9.9e+19, "valence_top_at": "zone-boundary point k = (0, 0.5, 0)", "distance_to_the_next_valence_band_eV": 0.0}, "ground_state": {"method": "r²SCAN+rVV10", "program": "dft", "energy_above_hull_meV_per_atom": 0, "magnetic_order": "none"}, "notes_on_the_results": {"notes": ["Two bands meet at the valence top, to within 5 meV."]}, "run_times": {"this_property": ["r²SCAN+rVV10 single point with band energies, 6 runs (36 atoms, 24 k-points): from 14 s (bands at 36 k-points) to 43 s (bands at 320 k-points) on 16 vCPUs, summing to 3.2 min.", "r²SCAN+rVV10 single point with band energies (36 atoms, 24 k-points, bands at 2 k-points): 18 s on 4 vCPUs (AMD EPYC).", "BoltzTraP2, band interpolation and Boltzmann transport (36 atoms, 6 bands, 463 irreducible k-points): 10 s on 4 vCPUs (AMD EPYC).", "Together these used 53 vCPU-minutes."]}}